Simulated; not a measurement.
{"formula": "Y2Ni2Pt", "space_group": "Immm", "property": "plasma frequency and Fermi velocity", "method": {"name": "r²SCAN", "program": "The DFT code and BoltzTraP2 26.3.1", "known_error": "In our tests on 28 metals, its plasma frequencies missed the measured ones by 13% in the median and were mostly too high, most of all in the magnets Fe and FeSn, at 1.7 and 2.6 times the measured."}, "notes": ["BoltzTraP2 interpolated the bands from 369 irreducible k-points. The sums over the Fermi surface are at 300 K, without spin–orbit coupling. The plasma frequency is Drude's, unscreened. All electrons are taken to have one mean free path λ, which isn't calculated. Correlations that make electrons heavier are left out."], "structure": {"cell": {"a": 4.354, "b": 5.147, "c": 8.09}, "sites": [["Y", "4i", 0, 0, 0.2964], ["Ni", "4g", 0, 0.2699, 0], ["Pt", "2b", 0, 0.5, 0.5]], "relaxed_in": "r²SCAN", "starting_structure": "a calculated one from the Alexandria database"}, "values": {"plasma_frequency_eV": 3.51, "rms_fermi_velocity_1e5_m_per_s": 3.0, "resistivity_times_mean_free_path_1e-16_ohm_m2": 13.1, "lowest_plasma_frequency_eV": 3.08, "highest_plasma_frequency_eV": 3.8, "resistivity_times_mean_free_path_along_best_axis_1e-16_ohm_m2": 11.2, "resistivity_times_mean_free_path_along_worst_axis_1e-16_ohm_m2": 15.2}, "ground_state": {"method": "r²SCAN", "program": "dft", "energy_above_hull_meV_per_atom": 83, "magnetic_order": "none"}, "notes_on_the_results": {"notes": ["The plasma frequency is 3.80 eV along a, 3.61 along c and 3.08 along b, with a root mean square of 3.51. On their own k-mesh, these sums have 0.95 states per eV and atom at the Fermi level.", "The resistivity times λ is 11.2 × 10⁻¹⁶ Ω m² along a, 13.6 along c and 15.2 along b, with a harmonic mean of 13.1."]}, "run_times": {"this_property": ["r²SCAN single point with band energies, 3 runs (5 atoms, 576 k-points): from 11 s (bands at 152 k-points) to 16 s (bands at 320 k-points) on 4 vCPUs (AMD EPYC), summing to 41 s.", "BoltzTraP2, band interpolation and Boltzmann transport, 2 runs (5 atoms, 4 bands): 5 s (369 irreducible k-points) and 6 s (152 irreducible k-points) on 4 vCPUs (AMD EPYC).", "Together these used 3.5 vCPU-minutes."]}}